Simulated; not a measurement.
{"formula": "Ba3CaU2S9", "space_group": "P-3m1", "property": "band gap", "method": {"name": "HSE06, without phonons or spin–orbit coupling", "program": "dft", "known_error": "We have no test on such magnets, and in our tests on four magnetic dioxides of actinides HSE06 missed the measured gap by 0.3 eV on average."}, "notes": ["Spin–orbit coupling, which is left out, splits a partly filled f shell, and may change this gap markedly.", "The remaining notes are on the crystal's structure and ground state.", "A partly filled 5f shell has several states in r²SCAN, and a calculation can end in one that is up to 0.1 eV per atom above the lowest, with another gap and another ranking of the magnetic orders.", "The ground state's moments on uranium are the spins alone, without the orbital moments that spin–orbit coupling brings. The real moments on uranium, and their order, may be quite different, or they may vanish.", "r²SCAN puts the filled 5f levels of uranium too high and the empty ones too low, so the real gap may be much wider than r²SCAN's.", "r²SCAN+rVV10 can choose the wrong magnetic order, or give one to a crystal that really has none."], "values": {"band_gap_eV": 2.13, "gap_type": "direct", "valence_top_at": "A", "conduction_bottom_at": "A", "least_direct_gap_eV": 2.13, "band_gap_with_spin_orbit_eV": null}, "structure": {"cell": {"a": 7.33, "c": 9.02}, "sites": [["Ba", "1a", 0, 0, 0], ["Ba", "2d", "1/3", "2/3", 0.3526], ["Ca", "1b", 0, 0, 0.5], ["U", "2d", "1/3", "2/3", 0.8305], ["S", "3e", 0.5, 0, 0], ["S", "6i", 0.1696, 0.8304, 0.6725]], "relaxed_in": "r²SCAN+rVV10", "starting_structure": "a calculated one from the Alexandria database"}, "ground_state": {"method": "r²SCAN+rVV10", "program": "dft", "energy_above_hull_meV_per_atom": 40, "band_gap_eV": 1.31, "band_gap_with_spin_orbit_eV": 1.09, "magnetic_order": "antiferromagnetic"}, "notes_on_the_results": {"notes": ["HSE06 with spin–orbit coupling isn't set up here for magnets. The change that the coupling makes in r²SCAN+rVV10 would leave a gap of 1.91 eV, but what it does to this partly filled shell there needn't hold in HSE06."]}, "run_times": {"this_property": ["HSE06 single point with band energies, 2 runs (15 atoms, 18 k-points, bands at 2 k-points, spin-polarised): 2.3 to 3.6 min each on 16 vCPUs (Intel Xeon).", "PBEsol+U single point, 6 runs (15 atoms, 9 k-points, spin-polarised): 20 s to 3.1 min each on 4 vCPUs (Intel Xeon), summing to 10 min.", "PBEsol+U search for the lowest filling of the orbitals (15 atoms, 9 k-points, spin-polarised, light settings): 13 s on 4 vCPUs (Intel Xeon).", "Together these used 2.3 vCPU-hours."]}}